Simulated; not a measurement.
{"formula": "Ba2Ag2SbP", "space_group": "P-6m2", "property": "band gap under pressure", "method": {"name": "r²SCAN+rVV10, from cells of slightly less and more volume with the shape and atoms relaxed, at 0 K", "program": "dft", "known_error": "In our tests of r²SCAN on nine mostly stiff crystals without moments, the gap's dE/d ln V was on average 1.0 eV from the measured one and its dE/dP 7 meV per GPa, though a soft crystal's error per GPa can be many times that."}, "notes": ["The remaining notes are on the crystal's structure and ground state.", "The ground state's two gaps alone don't show whether spin–orbit coupling has inverted the bands.", "With spin–orbit coupling a gap in r²SCAN+rVV10 is usually too narrow, unless the bands are inverted, so it needn't be nearer the real one than the gap without."], "caution": "Some of these results are doubtful; see the notes after them.", "structure": {"cell": {"a": 4.683, "c": 9.009}, "sites": [["Ba", "2g", 0, 0, 0.2375], ["Ag", "1c", "1/3", "2/3", 0], ["Ag", "1f", "2/3", "1/3", 0.5], ["Sb", "1d", "1/3", "2/3", 0.5], ["P", "1e", "2/3", "1/3", 0]], "relaxed_in": "r²SCAN+rVV10", "starting_structure": "a calculated one from the Open Quantum Materials Database"}, "values": {"gap_slope_with_pressure_meV_per_GPa": null, "gap_slope_with_log_volume_eV": null, "least_direct_gap_slope_with_log_volume_eV": -3.23, "hydrostatic_bulk_modulus_GPa": 49.1}, "ground_state": {"method": "r²SCAN+rVV10", "program": "dft", "energy_above_hull_meV_per_atom": 33, "band_gap_eV": 0.22, "band_gap_with_spin_orbit_eV": 0.11, "magnetic_order": "none"}, "notes_on_the_results": {"notes": ["With 1% less and more volume (steps of 0.01 in ln V), and the shape and atoms relaxed, the pressure changes by +0.50 and −0.48 GPa, which is a bulk modulus of 49.1 GPa. Each 1% of volume changes a by 0.23% and c by 0.54%.", "The r²SCAN+rVV10 gap changes by −1 meV when squeezed and by −31 meV when stretched. Those make no single slope, as the bottom of the conduction bands moves to another k-point when squeezed. The squeezed side alone gives a dE/d ln V of 0.14 eV and the stretched side −3.09, and neither counts as a result.", "The least direct gap changes by +34 meV when squeezed and by −31 meV when stretched, so its dE/d ln V is −3.23 eV and its dE/dP is 65.8 meV per GPa.", "Spin–orbit coupling may invert the bands, and these values, which leave it out, could then be far off.", "The remaining notes are on the crystal's structure and ground state.", "In r²SCAN+rVV10, a gap as narrow as this crystal's is often half the real one, or less."]}, "run_times": {"this_property": ["r²SCAN+rVV10 relaxation in a fixed cell, 5 runs (6 atoms, 256 k-points): from 17 s to 19 s (both of those: 2 steps) on 4 vCPUs (AMD EPYC), summing to 91 s.", "r²SCAN+rVV10 single point with band energies, 3 runs (6 atoms, 196 k-points, bands at 76 k-points): 17 to 18 s each on 4 vCPUs (AMD EPYC), summing to 53 s.", "Together these used 9.6 vCPU-minutes."]}}